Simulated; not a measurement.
{"formula": "La5AuGa4", "space_group": "P4/mmm", "property": "Bader charges", "method": {"name": "r²SCAN, with Bader's analysis of the density", "program": "our DFT code", "known_error": "In our tests on over 100 crystals, our DFT code's and VASP's mean charges of an element differed by 0.01 e in the median, and by about 0.3 e at most, in perchlorates, where our DFT code's match a calculation with all the electrons."}, "notes": ["Sites are numbered by element in the order of the structure's list, and are given only where an element's atoms differ by 0.05 e or more.", "A Bader charge is not an oxidation state: in a salt it's usually smaller, and in an alloy it also counts how the atoms share the space.", "Our own script averages the atoms' charges, and gives any maximum of the density on a bond between two like atoms of a non-metal or metalloid to those atoms.", "Electrons between the atoms, as in an electride, count as an atom's unless the density has a maximum there.", "The values leave out spin–orbit coupling."], "values": {"mean_charges_e": {"La": 1.26, "Au": -1.43, "Ga": -1.21}, "charges_of_unlike_sites_e": {"La1": 1.2, "La2": 1.2, "La3": 1.34, "Ga1": -1.19, "Ga2": -1.24}, "mean_basin_volumes_Å3": {"La": 24.4, "Au": 31.2, "Ga": 28.8}}, "structure": {"cell": {"a": 3.752, "c": 19.048}, "sites": [["La", "1a", 0, 0, 0], ["La", "2g", 0, 0, 0.1992], ["La", "2g", 0, 0, 0.3985], ["Au", "1d", 0.5, 0.5, 0.5], ["Ga", "2h", 0.5, 0.5, 0.0987], ["Ga", "2h", 0.5, 0.5, 0.2994]], "relaxed_in": "r²SCAN", "starting_structure": "a calculated one from the Alexandria database"}, "ground_state": {"method": "r²SCAN", "program": "our DFT code", "energy_above_hull_meV_per_atom": 72, "magnetic_order": "none"}, "run_times": {"this_property": ["Our DFT code, r²SCAN single point with Bader charges (10 atoms, 507 k-points): 58 s on 4 vCPUs (AMD EPYC)."]}}